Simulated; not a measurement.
{"formula": "Co12P7", "space_group": "P-6", "property": "electric field gradients and quadrupole couplings", "method": {"name": "r²SCAN", "program": "dft", "known_error": "In our tests on 74 crystals, none a known magnet or with a U, 83 quadrupole couplings lay typically 10% from the measured ones, but small ones can be far off, and in four salts with nearly degenerate d orbitals Fe's Mössbauer splittings were mostly 1.6 to 3 times too large."}, "notes": ["The gradients are for atoms at rest. Vzz is the tensor's principal value of largest size. A coupling is the size of eQVzz/h, for the isotope's tabulated quadrupole moment Q (Stone, IAEA, INDC(NDS)-0833, 2021). A site's number counts its element's sites in the structure's order.", "The gradients are those of the magnetic state, whose order, uneven filling of the orbitals or slight distortion can give a site a gradient or an asymmetry that the structure's symmetry forbids. Where it makes a site's atoms differ, the largest is given. An NQR line leaves out the hyperfine field of that order, which would split it.", "The remaining notes are on the crystal's structure and ground state.", "r²SCAN puts the magnetic metals Cr, Fe and Co too low in energy beside many of their compounds, so one that has been made can seem unstable, most of all where that element is among its competing phases.", "r²SCAN can give a metal moments that are too large, or that the real one lacks, and can choose the wrong order."], "caution": "Some of these results are doubtful; see the notes after them.", "values": {"sites": {"Co1": {"Vzz_1e21_V_per_m2": 1.91, "asymmetry": 0.53, "Vzz_axis": "at right angles to c", "isotope": "59Co", "quadrupole_coupling_size_MHz": 19.4, "highest_NQR_line_MHz": 4.04}, "Co2": {"Vzz_1e21_V_per_m2": 3.49, "asymmetry": 0.15, "Vzz_axis": "along c", "isotope": "59Co", "quadrupole_coupling_size_MHz": 35.4, "highest_NQR_line_MHz": 7.57}, "Co3": {"Vzz_1e21_V_per_m2": 5.93, "asymmetry": 0.5, "Vzz_axis": "at right angles to c", "isotope": "59Co", "quadrupole_coupling_size_MHz": 60.3, "highest_NQR_line_MHz": 12.6}, "Co4": {"Vzz_1e21_V_per_m2": 2.55, "asymmetry": 0.26, "Vzz_axis": "at right angles to c", "isotope": "59Co", "quadrupole_coupling_size_MHz": 25.9, "highest_NQR_line_MHz": 5.52}, "P1": {"Vzz_1e21_V_per_m2": 1.5, "asymmetry": 0.0}, "P2": {"Vzz_1e21_V_per_m2": 3.68, "asymmetry": 0.87}, "P3": {"Vzz_1e21_V_per_m2": 2.76, "asymmetry": 0.94}}}, "structure": {"cell": {"a": 8.349, "c": 3.326}, "sites": [["Co", "3j", 0.0097, 0.265, 0], ["Co", "3j", 0.1332, 0.6314, 0], ["Co", "3k", 0.192, 0.1928, 0.5], ["Co", "3k", 0.5276, 0.1351, 0.5], ["P", "1a", 0, 0, 0], ["P", "3j", 0.4421, 0.2806, 0], ["P", "3k", 0.1579, 0.4477, 0.5]], "relaxed_in": "r²SCAN", "starting_structure": "a calculated one from the Open Quantum Materials Database"}, "ground_state": {"method": "r²SCAN", "program": "dft", "energy_above_hull_meV_per_atom": 71, "magnetic_order": "antiferromagnetic"}, "notes_on_the_results": {"notes": ["By Löwdin's projections, Co2's d orbitals hold 8.05 electrons, and dxy + dx²−y² − (dxz + dyz)/2 − dz² is +0.07, with z along the axis of Vzz; Co3's d orbitals hold 7.94 electrons, and dxy + dx²−y² − (dxz + dyz)/2 − dz² is +0.16, with z along the axis of Vzz; Co4's d orbitals hold 8.01 electrons, and dxy + dx²−y² − (dxz + dyz)/2 − dz² is +0.03, with z along the axis of Vzz. These counts move charge from anions to cations, so they compare only between sites with like neighbours, and to about 0.03 electron. A positive imbalance makes Vzz more positive, but uneven p orbitals, which aren't counted, often outweigh it.", "At P1, P2 and P3, a coarser mesh of k-points may change the gradient by up to a quarter, or by 0.04 × 10²¹ V/m² where it is small.", "Where the asymmetry is near 1, Vzz's sign and axis say little."]}, "run_times": {"this_property": ["r²SCAN single point with electric field gradients, 2 runs (38 atoms, spin-polarised): 74 s (175 k-points) and 1.7 min (288 k-points) on 16 vCPUs (AMD EPYC).", "r²SCAN single point (38 atoms, 288 k-points, spin-polarised): 2.9 min on 16 vCPUs (AMD EPYC).", "Together these used 93 vCPU-minutes."]}}